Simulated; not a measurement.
{"formula": "WMo3Se2S6", "space_group": "P-6m2", "property": "orbital make-up of the electronic states", "method": {"name": "r²SCAN+rVV10, with Löwdin's projections of the states", "program": "our DFT code", "known_error": "In our tests on 61 crystals, our DFT code and VASP agreed within 0.05 eV on a centre and 1 point on a share nine times in ten, but another choice of orbitals often changes a share by 10 to 60% of itself, and typically moves a centre by 0.1 eV, or by 0.3 for an early metal's d and 0.7 for a metal's p."}, "notes": ["Our DFT code projects the states on free atoms' orbitals, made orthogonal by Löwdin's method, and our own script averages over energy, so counts and shares are approximate.", "A shell's centre is the mean energy of the middle 80% of its filled states, over all its element's atoms, and its marks are the means around their 10% and 90% points. Its count includes its share of the bonds, so a formally empty shell has one too.", "Energies are from the valence-band top, and states are counted down to −17 eV. A shell may have gaps between its marks, so its centre is a mean and needn't be a level. Weight in a distant band can pull a mark far out, and the centre too.", "The shares of the highest filled and the lowest empty state are means over any states that are degenerate with them. Those within 0.3 eV can differ, since a flatter band nearby can outweigh that state.", "The rest of the states lies in shells that aren't named, such as most elements' outer s, or in no orbital, as between the atoms. Most metals' empty p shells aren't projected on, so their neighbours' counts and shares take in part of that weight.", "These states are calculated without spin–orbit coupling, which would split Se 4p and W 5d.", "The remaining notes are on the crystal's structure and ground state.", "With spin–orbit coupling a gap in r²SCAN+rVV10 is usually too narrow, so it needn't be nearer the real one than the gap without."], "caution": "The crystal's structure or ground state is in some doubt; see the notes after the results.", "values": {"filled_shells": {"W 5d": {"electrons_per_atom": 5.0, "centre_eV": -2.96, "lower_mark_eV": null, "upper_mark_eV": -0.6}, "Mo 4d": {"electrons_per_atom": 5.1, "centre_eV": -3.79, "lower_mark_eV": null, "upper_mark_eV": -1.3}, "Se 4p": {"electrons_per_atom": 4.2, "centre_eV": -3.5, "lower_mark_eV": -6.1, "upper_mark_eV": -1.1}, "S 3p": {"electrons_per_atom": 4.3, "centre_eV": -4.05, "lower_mark_eV": -6.3, "upper_mark_eV": -1.9}}, "shares_within_0.3_eV_of_the_valence_band_top_percent": {"W 5d": 55, "Se 4p": 18, "Mo 4d": 13, "S 3p": 9, "the rest": 5}, "shares_within_0.3_eV_of_the_conduction_band_bottom_percent": {"Mo 4d": 71, "S 3p": 21, "W 5d": 1, "Se 4p": 1, "the rest": 6}, "shares_of_the_highest_filled_state_percent": {"W 5d": 77, "Se 4p": 18, "Mo 4d": 1, "the rest": 3}, "shares_of_the_lowest_empty_state_percent": {"Mo 4d": 81, "S 3p": 12, "the rest": 7}}, "structure": {"cell": {"a": 3.205, "c": 25.216}, "sites": [["W", "1a", 0, 0, 0], ["Mo", "1b", 0, 0, 0.5], ["Mo", "2h", "1/3", "2/3", 0.2545], ["Se", "2h", "1/3", "2/3", 0.0674], ["S", "2g", 0, 0, 0.1932], ["S", "2g", 0, 0, 0.3158], ["S", "2h", "1/3", "2/3", 0.4387]], "relaxed_in": "r²SCAN+rVV10", "starting_structure": "a calculated one from the Alexandria database"}, "ground_state": {"method": "r²SCAN+rVV10", "program": "our DFT code", "energy_above_hull_meV_per_atom": 26, "magnetic_order": "none"}, "notes_on_the_results": {"notes": ["Part of W 5d lies far down, among the s bands, which pull its lower mark down to −8.2 eV, so that isn't given as a value.", "Part of Mo 4d lies far down, among the s bands, which pull its lower mark down to −8.9 eV, so that isn't given as a value.", "The remaining notes are on the crystal's structure and ground state.", "The crystal's relaxation began in space group P3m1 with 12 atoms in the primitive cell, and ended within 0.03 Å of the higher symmetry of space group P-6m2.", "Another structure of this formula, one from the Materials Project in space group P3m1, lies 16 meV per atom below the crystal.", "At its size, the gap in r²SCAN+rVV10 is typically 20 to 40% too narrow, by our tests, and can be under half the real one."]}, "run_times": {"this_property": ["Our DFT code, r²SCAN+rVV10 single point with density of states (12 atoms, 363 k-points, 1,200-point k-mesh for the density of states): 28 s on 16 vCPUs (AMD EPYC)."]}}